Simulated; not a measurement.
{"formula": "NiSb2F12", "space_group": "P-1", "property": "relaxed structure and formation energy", "method": {"name": "r²SCAN+U+rVV10 (U = 2.4 eV on Ni)", "program": "dft", "known_error": "On oxides and halides with a U in our tests, it missed measured formation enthalpies by 0.03 eV per atom and volumes by 2% on average; but in 131 F-rich crystals, r²SCAN+rVV10, mostly without a U, made every volume smaller than the measured one, by 6% on average. Its competing phases and elements may have used any of our builds. Put on one zero, their energies agreed within 0.13 meV per atom in nine of ten, but about one magnetic run in fifty ended in another state."}, "notes": ["A learned potential took the relaxation's first steps, and DFT finished it. No distortion of lower symmetry was looked for, except any that an order of spins or orbitals brings, so the crystal may be unstable against one.", "The values with spin–orbit coupling rest on a further run, with no atom moved and the spins started along c. All the others leave it out.", "The hull is built from a list of measured and predicted phases of these elements, in the same method. Most of those were relaxed by a learned potential and then loosely by DFT, which in a few left the potential's cell as it was.", "The energies of the metals with a U, and of O₂, F₂ and Cl₂, each have a shift that is fitted to measured formation enthalpies.", "In our tests on fluorides of Cr and Co, the method favoured the metal's higher valence by about 0.2 eV per metal atom, which bears on the energy above the hull.", "A label such as F1 counts that element's sites, in the structure's order.", "The formation energy is relative to Ni's fitted energy, rhombohedral Sb and F₂'s fitted energy.", "Our list of phases has no other structure of this formula, so none was compared.", "Its gap is called direct or indirect in the zone of the magnetic cell, which is twice as large as the crystal's primitive cell and folds its bands.", "In our tests on five chlorides and bromides, the gap in r²SCAN with a U was up to 1.5 eV too narrow. We have tested no fluoride, whose gap may be several eV too narrow.", "r²SCAN+U+rVV10 can choose the wrong magnetic order, or give one to a crystal that really has none."], "values": {"formation_energy_eV_per_atom": -2.444, "energy_above_hull_meV_per_atom": 0, "band_gap_eV": 4.84, "gap_is_direct": false, "least_direct_gap_eV": 4.88, "density_g_per_cm3": 4.66, "volume_Å3_per_atom": 12.58, "magnetic_order": "antiferromagnetic", "kind_of_order_is_decided_in_this_method": true, "net_moment_μB_per_formula_unit": 0.0, "formation_energy_with_spin_orbit_eV_per_atom": -2.438, "band_gap_with_spin_orbit_eV": 4.83, "dimensions_of_bonding": 2, "is_polar": false, "nearest_neighbours_Å": {"Sb–F": 1.85, "Ni–F": 2.0}, "neighbours": {"Ni": "6 F (2 at 2.00 and 4 at 2.01 Å) [NiF₆ octahedron]", "Sb": "6 F at 1.85 to 1.96 Å [SbF₆ octahedron, angles 83 to 98°]", "F1, F3 and F4": "1 Sb at 1.94 to 1.96 Å and 1 Ni at 2.00 to 2.01 Å (Sb–F–Ni 135 to 143°)", "F2, F5 and F6": "1 Sb at 1.85 to 1.86 Å"}, "shortest_distances_of_other_pairs_Å": {"Ni–Sb": 3.66}, "lowest_mixture_of_other_formulas": [{"formula": "SbF5", "space_group": "I4/m", "share_of_atoms": 0.8, "formation_energy_eV_per_atom": -2.413, "structure_is_by_analogy": true}, {"formula": "NiF2", "space_group": "P4_2/mnm", "share_of_atoms": 0.2, "formation_energy_eV_per_atom": -2.294, "structure_is_from": "the Materials Project"}], "energy_above_that_mixture_meV_per_atom": -55}, "structure": {"cell": {"a": 4.903, "b": 5.337, "c": 8.485, "alpha": 74.49, "beta": 89.78, "gamma": 62.97}, "sites": [["Ni", "1a", 0, 0, 0], ["Sb", "2i", 0.2624, 0.511, 0.7343], ["F", "2i", -0.0019, 0.7331, 0.8727], ["F", "2i", 0.0371, 0.2588, 0.4479], ["F", "2i", 0.0665, 0.2615, 0.8018], ["F", "2i", 0.4585, 0.7454, 0.0594], ["F", "2i", 0.4545, 0.7465, 0.7143], ["F", "2i", 0.4595, 0.7462, 0.3692]], "relaxed_in": "r²SCAN+U+rVV10 (U = 2.4 eV on Ni)", "before_relaxation": {"source": "a guess, made by putting other elements into another crystal's structure, and relaxing or resizing it with learned potentials", "space_group": "P-1", "cell": {"a": 5.04, "b": 5.349, "c": 8.768, "alpha": 74.61, "beta": 89.23, "gamma": 62.57}, "sites": [["Ni", "1a", 0, 0, 0], ["Sb", "2i", 0.272, 0.5007, 0.7442], ["F", "2i", 0.0122, 0.7196, 0.8809], ["F", "2i", 0.0195, 0.2715, 0.4315], ["F", "2i", 0.0835, 0.2499, 0.8115], ["F", "2i", 0.4486, 0.7557, 0.0598], ["F", "2i", 0.452, 0.7418, 0.7248], ["F", "2i", 0.4537, 0.754, 0.359]]}}, "notes_on_the_results": {"notes": ["The lowest orders that were compared lie within 1 meV per magnetic atom of each other, so in this method the crystal would order only below about 10 K, if at all, unless other pairs of spins couple more strongly.", "Through its 6 F, Ni shares corners with 6 Sb. Through its 6 F, Sb shares corners with 3 Ni.", "The strongest bonds, judged by their lengths, form layers, and the shortest contact between those is F–F at 2.81 Å.", "Occupations of the d shells' natural orbitals, out of 1 for each spin, with U = 2.4 eV on Ni: Ni, majority 1.00 × 3, 0.99 × 2 and minority 1.00 × 3, 0.09 × 2."]}, "run_times": {"relaxation_and_ground_state": ["The learned potential PET-OMat, first guess at the structure, which DFT may not use (15 atoms): 11 s on 4 vCPUs (AMD EPYC).", "r²SCAN+U+rVV10 single point, 8 runs (spin-polarised): from 8 s to 11 s (both of those: 30 atoms, 16 k-points, light settings) on 16 vCPUs (AMD EPYC), summing to 73 s.", "r²SCAN+U+rVV10 single point, 2 runs (15 atoms, 32 k-points, light settings): 12 s and 14 s (spin-polarised) on 4 vCPUs (AMD EPYC).", "r²SCAN+U+rVV10 relaxation, 5 runs (spin-polarised): from 9 s (15 atoms, 60 k-points, 2 steps) to 58 s (30 atoms, 128 k-points, 2 steps) on 16 vCPUs (AMD EPYC), summing to 2.4 min.", "r²SCAN+U+rVV10 single point with band energies, 3 runs (30 atoms, spin-polarised): from 16 s (16 k-points, bands at 13 k-points) to 64 s (128 k-points, bands at 108 k-points) on 16 vCPUs (AMD EPYC), summing to 1.9 min.", "r²SCAN+U+rVV10+SOC single point with band energies (30 atoms, 16 k-points, bands at 13 k-points): 3.3 min on 16 vCPUs (AMD EPYC).", "Together these used 2.4 vCPU-hours."]}}